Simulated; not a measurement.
{"formula": "Pb3(PO4)2", "space_group": "C2/c", "property": "Bader charges", "method": {"name": "r²SCAN+rVV10, with Bader's analysis of the density", "program": "our DFT code", "known_error": "In our tests on over 100 crystals, our DFT code's and VASP's mean charges of an element differed by 0.01 e in the median, and by about 0.3 e at most, in perchlorates, where our DFT code's match a calculation with all the electrons."}, "notes": ["A Bader charge is not an oxidation state: in a salt it's usually smaller, and in an alloy it also counts how the atoms share the space.", "Our own script averages the atoms' charges, and gives any maximum of the density on a bond between two like atoms of a non-metal or metalloid to those atoms.", "The values leave out spin–orbit coupling.", "The remaining notes are on the crystal's structure and ground state.", "The gap in r²SCAN+rVV10 is typically 20 to 30% too narrow, by our tests.", "With spin–orbit coupling a gap in r²SCAN+rVV10 is usually too narrow, so it needn't be nearer the real one than the gap without."], "structure": {"cell": {"a": 13.748, "b": 5.689, "c": 9.337, "beta": 102.5}, "sites": [["Pb", "4e", 0, 0.2124, 0.25], ["Pb", "8f", 0.1839, 0.3089, 0.6498], ["P", "8f", 0.103, 0.2486, 0.9473], ["O", "8f", 0.011, 0.2288, 0.5814], ["O", "8f", 0.1351, 0.4699, 0.8713], ["O", "8f", 0.1447, 0.2767, 0.1148], ["O", "8f", 0.1465, 0.0289, 0.8876]], "relaxed_in": "r²SCAN+rVV10", "starting_structure": "a measured one from the Crystallography Open Database"}, "values": {"mean_charges_e": {"Pb": 1.51, "P": 3.85, "O": -1.53}, "mean_basin_volumes_Å3": {"Pb": 20.2, "P": 2.8, "O": 14.0}}, "ground_state": {"method": "r²SCAN+rVV10", "program": "our DFT code", "energy_above_hull_meV_per_atom": 0, "magnetic_order": "none"}, "run_times": {"this_property": ["Our DFT code, r²SCAN+rVV10 single point with Bader charges (26 atoms, 120 k-points): 22 s on 16 vCPUs (AMD EPYC)."]}}